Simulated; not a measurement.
{"formula": "Co13Zn3", "space_group": "Amm2", "property": "magnetic ground state among collinear orders", "method": {"name": "r²SCAN", "program": "dft", "known_error": "On metals of V to Ni other than oxides and halides in our tests, it told rightly whether a magnet has a net moment or is an antiferromagnet in 82 of 96, made strong magnets' net moments 14% too large on average, and gave moments to 13 of 22 that have no magnetic order. Its competing phases and elements may have used any of our builds. Put on one zero, their energies agreed within 0.13 meV per atom in nine of ten, but about one magnetic run in fifty ended in another state."}, "notes": ["The moments are spins alone, and a site's is that within a sphere whose radius is about 0.4 of its atom's shortest bond.", "A label such as Co1 counts that element's sites, in the structure's order.", "Moments that are too large can reverse the polarisation's sign, as they do in iron.", "r²SCAN puts the magnetic metals Cr, Fe and Co too low in energy beside many of their compounds, so one that has been made can seem unstable, most of all where that element is among its competing phases.", "In our tests r²SCAN made most magnetic metals' net moments too large, a few by over half. A weak moment can be several times too large, and even a large one may not be real."], "caution": "Some of these results are doubtful; see the notes after them.", "structure": {"cell": {"a": 5.68, "b": 8.008, "c": 8.011}, "sites": [["Co", "2a", 0, 0, 0.0183], ["Co", "2a", 0, 0, 0.5], ["Co", "2b", 0.5, 0, 0.5016], ["Co", "4c", 0.2482, 0, 0.2623], ["Co", "4d", 0, 0.2415, 0.2595], ["Co", "4e", 0.5, 0.2403, 0.258], ["Co", "8f", 0.2455, 0.2452, 0.5102], ["Zn", "2b", 0.5, 0, 1.0106], ["Zn", "4c", 0.2461, 0, 0.7565]], "relaxed_in": "r²SCAN", "starting_structure": "a calculated one from the Alexandria database"}, "values": {"magnetic_order": "ferromagnetic", "kind_of_order_is_decided_in_this_method": true, "net_moment_μB_per_formula_unit": 24.41, "magnetisation_T": 1.56, "site_moments_μB": {"Co1": 1.94, "Co2": 1.97, "Co3": 1.96, "Co4": 2.07, "Co5": 1.95, "Co6": 1.96, "Co7": 2.04, "Zn1": -0.04, "Zn2": -0.05}, "spin_polarisation_at_fermi_level_percent": -64, "list_of_orders": [{"order": "parallel spins", "energy_meV_per_magnetic_atom": 0}, {"order": "spins opposed in none of the Co2–Co4 pairs at 2.37 Å, none of the Co4–Co5 pairs at 2.39 Å, all of the Co4–Co6 pairs at 2.40 Å, none of the Co1–Co4 pairs at 2.41 Å and none of the Co5–Co7 pairs at 2.44 Å", "energy_meV_per_magnetic_atom": 139}, {"order": "spins opposed in none of the Co2–Co4 pairs at 2.37 Å, none of the Co4–Co5 pairs at 2.39 Å, none of the Co4–Co6 pairs at 2.40 Å, all of the Co1–Co4 pairs at 2.41 Å and half of the Co5–Co7 pairs at 2.44 Å", "energy_meV_per_magnetic_atom": 150}, {"order": "spins opposed in all of the Co2–Co4 pairs at 2.37 Å, all of the Co4–Co5 pairs at 2.39 Å, none of the Co4–Co6 pairs at 2.40 Å, none of the Co1–Co4 pairs at 2.41 Å and half of the Co5–Co7 pairs at 2.44 Å", "energy_meV_per_magnetic_atom": 201}]}, "ground_state": {"method": "r²SCAN", "program": "dft", "energy_above_hull_meV_per_atom": 31}, "notes_on_the_results": {"notes": ["By their coarse meshes of k-points, the list's energies can be several meV off.", "The polarisation is averaged over about 0.1 eV, and is negative since it favours the minority spin.", "The crystal's relaxation moved far from the starting structure.", "This is the lowest state found from 55 collinear starts. The list's distances and energies, per Co, are from rougher runs with fewer k-points, on the structure relaxed from parallel spins. With the two compared states relaxed and with the full k-points, the best other state (spins opposed in none of the Co2–Co4 pairs at 2.37 Å, none of Co4–Co5 at 2.39 Å, none of Co4–Co6 at 2.40 Å, all of Co1–Co4 at 2.41 Å and half of Co5–Co7 at 2.44 Å) lies 133 meV per Co higher. The list leaves out further states, from +176 up."]}}